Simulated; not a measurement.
{"formula": "YMo2SbO9", "space_group": "C2/c", "property": "refractive index and optical absorption", "method": {"name": "r²SCAN by independent particles, moved to HSE06's gap, without excitons, local fields, phonons or spin–orbit coupling", "program": "dft", "known_error": "In our tests on 54 crystals with direct gaps over 1.2 eV, it missed the refractive index measured below the gap by 3% on average, while Abbe numbers were about a quarter too high, and absorption near the edge was often only half the measured."}, "notes": ["If p, d or f levels of Sb form a band edge, spin–orbit coupling mixes them, which can brighten a weak or forbidden transition, though not one that parity forbids, and can shrink the spread between polarisations.", "The onsets share the error of HSE06's gap. In our tests on 35 oxides of early transition metals to which it gave over 4 eV, HSE06's gap was always wider than the measured one, mostly an edge of absorption, by 1.0 eV on average.", "Coordinates of k are in the reciprocal axes of the conventional cell.", "The remaining notes are on the crystal's structure and ground state.", "In a wide-gap oxide of Ti, V, Nb, Ta, Mo or W, the gap in r²SCAN is typically 0 to 15% below the measured edge of absorption, by our tests."], "structure": {"cell": {"a": 12.914, "b": 14.119, "c": 10.712, "beta": 123.86}, "sites": [["Y", "4e", 0, 0.1258, 0.25], ["Y", "4e", 0, 0.6714, 0.25], ["Mo", "8f", 0.1533, 0.1067, 0.0267], ["Mo", "8f", 0.2464, 0.1879, 0.6957], ["Sb", "8f", 0.135, 0.4822, 0.5343], ["O", "8f", 0.0182, 0.4416, 0.6011], ["O", "8f", 0.0806, 0.0147, 0.899], ["O", "8f", 0.0831, 0.2141, 0.9341], ["O", "8f", 0.1176, 0.263, 0.2729], ["O", "8f", 0.1343, 0.0883, 0.176], ["O", "8f", 0.1402, 0.1648, 0.5046], ["O", "8f", 0.1791, 0.269, 0.7549], ["O", "8f", 0.1876, 0.4085, 0.9231], ["O", "8f", 0.2133, 0.4232, 0.2013]], "relaxed_in": "r²SCAN", "starting_structure": "a calculated one from the Materials Project"}, "values": {"refractive_index_at_long_wavelengths": 2.04, "electronic_permittivity": 4.16, "refractive_index_at_589_nm": 2.1, "refractive_index_at_589_nm_by_polarisation": {"at 59° from c": 2.08, "along b": 2.09, "at 26° from a": 2.12}, "birefringence_at_long_wavelengths": 0.034, "birefringence_at_589_nm": 0.04, "abbe_number": 24, "onset_of_direct_absorption_at_1_per_μm_eV": 4.34, "onset_above_band_gap_eV": 0.12, "onset_of_direct_absorption_at_10_per_μm_eV": 4.57, "direct_absorption_at_589_nm_per_μm": 0, "efficiency_of_an_ideal_solar_cell_0.5_μm_thick_by_direct_absorption_percent": 0.0}, "ground_state": {"method": "r²SCAN", "program": "dft", "energy_above_hull_meV_per_atom": 0, "magnetic_order": "none"}, "notes_on_the_results": {"notes": ["Every transition is moved up by 0.78 eV, which makes the least direct gap 4.27 eV, as in HSE06. The band gap in HSE06 is 4.23 eV, and without phonons nothing is absorbed between the two.", "The transition across r²SCAN's least direct gap, at a point near k = (0.36, 0, 0.1), is forbidden or nearly so: its Kane energy 2|p|²/m is under 0.01 eV. The first transition at that point whose mean Kane energy is 1 eV or more lies 1.12 eV higher.", "Some polarisation reaches 1 per μm at 4.32 eV, and at 4.45 eV all of them do, a spread of 0.13 eV. The first polarisation lies along b and the last nearly perpendicular to the ab plane, 90° apart.", "Up to 11 eV, the mean ε₂, smoothed, has peaks of 5.8 at 5.8 eV and 4.9 at 8.1 eV."]}, "run_times": {"this_property": ["HSE06 single point with band energies (52 atoms, 8 k-points, bands at 5 k-points): 78 s on 32 vCPUs (AMD EPYC).", "r²SCAN single point with independent-particle optics, 2 runs (52 atoms, 3×3×3 k-mesh): 69 s (1 k-point for the optics, 144 empty bands) and 25 min (227 empty bands) on 16 vCPUs (AMD EPYC).", "Together these used 7.7 vCPU-hours."]}}